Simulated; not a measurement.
{"formula": "CuAlO2", "space_group": "P6_3/mmc", "property": "core-level shift in X-ray photoemission", "of": {"line": "Al 2p", "reference": "aluminium, in space group 225"}, "method": {"name": "r²SCAN without spin–orbit coupling, with a core electron taken out of one atom in a supercell of 72 atoms, and the valence electrons relaxed (ΔSCF). Our own script subtracts the reference crystal's result", "program": "VASP 6.6.1, with our DFT code and pydefect 0.10.1 for a charged supercell's images", "known_error": "In our tests on 16 lines of oxides with a gap, 11 shifts were 0.4 to 1.5 eV above the measured ones, by 1.1 on average, and the others, which were Ti's and those of the narrow-gap Bi₂O₂Se, were up to 0.8 below them."}, "notes": ["The hole leaves the supercell charged. The screening part includes a correction of +0.40 eV for its periodic images, with the electrons' permittivity of 4.2 to 5.8 that our DFT code gives in r²SCAN.", "Where Al is bonded to oxygen or fluorine, as here, its line is less sure than usual. In our tests on oxides, a second code's shifts differed from VASP's by 0.3 to 0.5 eV.", "Counted from the valence band's top, as the known error's measurements of such crystals are too, a shift tells as much of that top as of the atom's charge. Counted from the Fermi level, as most spectra are, the line would lie higher by up to that top's real distance from the conduction band. The top is r²SCAN's, whose error differs between kinds of state, so a small shift between two crystals with unlike tops may be the functional's.", "A positive shift is a higher binding energy than the reference's. The initial-state part is from the level's depth in the ground state, and the screening part is positive where the hole is screened less well than in the reference. Satellites, vibrations and surfaces are left out.", "The level's depth is from the crystal's own cell, and the screening part from two runs of the supercell with the same settings, with the hole and without. There the hole's atom is a species of its own, and the others may have softer PAW files.", "The reference was calculated at its measured structure.", "The remaining notes are on the crystal's structure and ground state.", "r²SCAN puts Cu's and Ag's filled d levels too high, so such a compound's gap is typically 0.8 to 1.5 eV too narrow, and can close."], "values": {"binding_energy_from_the_valence_band_top_eV": 73.63, "binding_energy_shift_eV": 0.93, "initial_state_part_eV": -1.07, "screening_part_eV": 2.0, "counted_from": "the valence band's top", "reference_counted_from": "the Fermi level"}, "structure": {"cell": {"a": 2.845, "c": 11.295}, "sites": [["Cu", "2c", "1/3", "2/3", 0.25], ["Al", "2a", 0, 0, 0], ["O", "4f", "1/3", "2/3", 0.0853]], "relaxed_in": "r²SCAN", "starting_structure": "a measured one from the Crystallography Open Database"}, "ground_state": {"method": "r²SCAN", "program": "our DFT code", "energy_above_hull_meV_per_atom": 0, "magnetic_order": "none"}, "run_times": {"this_property": ["Our DFT code, r²SCAN DFPT permittivity and Born charges with their ground state (8 atoms, 300 k-points, 400-point k-mesh for the field's response in a reduced basis): 81 s on 4 vCPUs (Intel Xeon).", "pydefect, image-charge correction: 2 s on 4 vCPUs (AMD EPYC).", "Its runs, timed or not, include those on its reference."]}}